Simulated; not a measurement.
{"formula": "Sr3Al4Ge2", "space_group": "P-62m", "property": "orbital make-up of the electronic states", "method": {"name": "r²SCAN, with Löwdin's projections of the states", "program": "our DFT code", "known_error": "In our tests on 61 crystals, our DFT code and VASP agreed within 0.05 eV on a centre and 1 point on a share nine times in ten, but another choice of orbitals often changes a share by 10 to 60% of itself, and typically moves a centre by 0.1 eV, or by 0.3 for an early metal's d and 0.7 for a metal's p."}, "notes": ["Our DFT code projects the states on free atoms' orbitals, made orthogonal by Löwdin's method, and our own script averages over energy, so counts and shares are approximate.", "A shell's centre is the mean energy of the middle 80% of its filled states, over all its element's atoms, and its marks are the means around their 10% and 90% points. Its count includes its share of the bonds, so a formally empty shell has one too.", "Energies are from the Fermi level, and states are counted down to −17 eV. A shell may have gaps between its marks, so its centre is a mean and needn't be a level. Weight in a distant band can pull a mark far out, and the centre too.", "Densities of states are of both spins, and are converged to about 5%, except beside narrow peaks and in dips. Those at the Fermi level are averaged over about 0.1 eV, so beside a steep edge they take in its tail.", "The rest of the states lies in shells that aren't named, such as most elements' outer s, or in no orbital, as between the atoms. Most metals' empty p shells aren't projected on, so their neighbours' counts and shares take in part of that weight.", "The empty d shell of Sr is projected on for the shares, and not for the counts.", "The d shell of Sr is wide enough to take in part of the neighbours' states, so its weight at the Fermi level can be too high."], "structure": {"cell": {"a": 7.282, "c": 4.711}, "sites": [["Sr", "3f", 0.4273, 0, 0], ["Al", "1a", 0, 0, 0], ["Al", "3g", 0.7686, 0, 0.5], ["Ge", "2d", "1/3", "2/3", 0.5]], "relaxed_in": "r²SCAN", "starting_structure": "a calculated one from the Alexandria database"}, "values": {"filled_shells": {"Al 3p": {"electrons_per_atom": 2.3, "centre_eV": -2.97, "lower_mark_eV": -7.4, "upper_mark_eV": -0.8}, "Ge 4s": {"electrons_per_atom": 1.5, "centre_eV": -8.19, "lower_mark_eV": -9.1, "upper_mark_eV": -4.2}, "Ge 4p": {"electrons_per_atom": 3.5, "centre_eV": -2.0, "lower_mark_eV": -4.5, "upper_mark_eV": -0.9}}, "states_at_the_fermi_level_per_eV_per_atom": 0.36, "mean_states_per_eV_per_atom_in_ranges_from_the_fermi_level": {"−1.5 to 0 eV": 0.49, "−0.3 to 0 eV": 0.33, "0 to 0.3 eV": 0.33, "0 to 1.5 eV": 0.36}, "shares_at_the_fermi_level_percent": {"Al 3p": 36, "Sr 4d": 26, "Ge 4p": 20, "Ge 4s": 3, "the rest": 16}, "states_at_the_fermi_level_per_eV_per_atom_of_its_element": {"Sr 4d": 0.28, "Al 3p": 0.29, "Ge 4s": 0.043, "Ge 4p": 0.32}}, "ground_state": {"method": "r²SCAN", "program": "our DFT code", "energy_above_hull_meV_per_atom": 94, "magnetic_order": "none"}, "notes_on_the_results": {"notes": ["Within 1.5 eV of the Fermi level the density of states, per eV and atom and averaged over about 0.1 eV, is highest (1.10) at −1.35 eV. It stays above half of that from −1.73 to −1.02 eV, which reaches beyond those 1.5 eV. Within 1.5 eV of the Fermi level it is lowest (0.25) at −0.40 eV."]}, "run_times": {"this_property": ["Our DFT code, r²SCAN single point with density of states, 2 runs (9 atoms, 288 k-points, 1,694-point k-mesh for the density of states): 19 to 20 s each on 16 vCPUs (AMD EPYC).", "Of these, the runs added for the analysis of the shells (methods run: r²SCAN) used 5.1 vCPU-minutes.", "Of these, the runs added for the analysis of the Fermi level (methods run: r²SCAN) used 5.3 vCPU-minutes.", "A calculation may also rest on runs that weren't added for it."]}}